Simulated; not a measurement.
{"formula": "TiCo6Zn5", "space_group": "P2/m", "property": "plasma frequency and Fermi velocity", "method": {"name": "r²SCAN", "program": "The DFT code and BoltzTraP2 26.3.1", "known_error": "In our tests on 28 metals, its plasma frequencies missed the measured ones by 13% in the median and were mostly too high, most of all in the magnets Fe and FeSn, at 1.7 and 2.6 times the measured."}, "notes": ["BoltzTraP2 interpolated the bands from 1464 irreducible k-points. The sums over the Fermi surface are at 300 K, without spin–orbit coupling. The plasma frequency is Drude's, unscreened. All electrons are taken to have one mean free path λ, which isn't calculated. Correlations that make electrons heavier are left out.", "These are the figures of the magnetic order that is given, and can change much with that order.", "The remaining notes are on the crystal's structure and ground state.", "r²SCAN puts the magnetic metals Cr, Fe and Co too low in energy beside many of their compounds, so one that has been made can seem unstable, most of all where that element is among its competing phases.", "r²SCAN can give a metal moments that are too large, or that the real one lacks, and can choose the wrong order."], "caution": "The crystal's structure or ground state is in some doubt; see the notes after the results.", "structure": {"cell": {"a": 4.212, "b": 5.537, "c": 6.384, "beta": 101.41}, "sites": [["Ti", "1a", 0, 0, 0], ["Co", "2j", 0.5, 0.2555, 0], ["Co", "4o", 0.1432, 0.2458, 0.3407], ["Zn", "1b", 0, 0.5, 0], ["Zn", "2m", 0.3651, 0, 0.6763], ["Zn", "2n", 0.3591, 0.5, 0.6725]], "relaxed_in": "r²SCAN", "starting_structure": "a calculated one from the Alexandria database"}, "values": {"plasma_frequency_eV": 1.73, "rms_fermi_velocity_1e5_m_per_s": 1.79, "resistivity_times_mean_free_path_1e-16_ohm_m2": 33.2, "lowest_plasma_frequency_eV": 1.52, "highest_plasma_frequency_eV": 1.95, "resistivity_times_mean_free_path_along_best_axis_1e-16_ohm_m2": 27.6, "resistivity_times_mean_free_path_along_worst_axis_1e-16_ohm_m2": 41.7}, "ground_state": {"method": "r²SCAN", "program": "dft", "energy_above_hull_meV_per_atom": 100, "magnetic_order": "antiferromagnetic"}, "notes_on_the_results": {"notes": ["The plasma frequency is 1.95 eV at 3° from [101], 1.69 at 21° from [10−1] and 1.52 along b, with a root mean square of 1.73. On their own k-mesh, these sums have 0.43 states per eV and atom at the Fermi level.", "The resistivity times λ is 27.6 × 10⁻¹⁶ Ω m² at 15° from the normal to the ab plane, 33.3 at 15° from a and 41.7 along b, with a harmonic mean of 33.2.", "The remaining notes are on the crystal's structure and ground state.", "The crystal's relaxation began in space group Cmmm with 12 atoms in the primitive cell, and didn't keep that symmetry.", "The pattern of the opposed spins is in doubt, since the order that was lowest in rougher runs seems to lack a change of structure by which the ground state gained."]}, "run_times": {"this_property": ["r²SCAN single point with band energies, 12 runs (24 atoms, 288 k-points, spin-polarised): from 96 s (bands at 88 k-points) to 6.7 min (bands at 293 k-points) on 16 vCPUs, summing to 33 min.", "BoltzTraP2, band interpolation and Boltzmann transport, 4 runs (24 atoms, 16 bands): from 6 s (88 irreducible k-points) to 18 s (1,464 irreducible k-points) on 4 vCPUs (AMD EPYC), summing to 38 s.", "Together these used 8.8 vCPU-hours."]}}